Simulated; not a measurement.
{"formula": "Cs2NaSmCl6", "space_group": "Fm-3m", "property": "electric field gradients and quadrupole couplings", "method": {"name": "r²SCAN+rVV10", "program": "our DFT code", "known_error": "In our tests on 74 crystals, 83 quadrupole couplings of various elements lay typically 10% from the measured ones, and within 25% four times in five, though small ones can be far off."}, "notes": ["The gradients are for atoms at rest. Vzz is the tensor's principal value of largest size. A coupling is the size of eQVzz/h, for the isotope's tabulated quadrupole moment Q (Stone, IAEA, INDC(NDS)-0833, 2021).", "Any hyperfine field from the 4f moments of Sm is left out.", "The remaining notes are on the crystal's structure and ground state.", "Sm is calculated as trivalent, with its 4f electrons held in the core, so their moment and levels are left out. Its PAW file is pslibrary's, regenerated with an added f projector that was set by agreement with VASP.", "The gap in r²SCAN+rVV10 is usually too narrow, but the 4f levels that are left out, above all Pr's and Tb's, can really lie inside a wide gap, and make the real one narrower still."], "values": {"sites": {"Cs": {"Vzz_1e21_V_per_m2": 0.0}, "Na": {"Vzz_1e21_V_per_m2": 0.0}, "Sm": {"Vzz_1e21_V_per_m2": 0.0}, "Cl": {"Vzz_1e21_V_per_m2": 2.41, "asymmetry": 0.0, "Vzz_axis": "along ⟨100⟩ (along its bonds to Na and Sm)", "isotope": "35Cl", "quadrupole_coupling_size_MHz": 4.77, "highest_NQR_line_MHz": 2.38}}}, "structure": {"cell": {"a": 10.742}, "sites": [["Cs", "8c", 0.25, 0.25, 0.25], ["Na", "4a", 0, 0, 0], ["Sm", "4b", 0.5, 0.5, 0.5], ["Cl", "24e", 0.2511, 0, 0]], "relaxed_in": "r²SCAN+rVV10", "starting_structure": "a calculated one from the Materials Project"}, "ground_state": {"method": "r²SCAN+rVV10", "program": "our DFT code", "energy_above_hull_meV_per_atom": 0, "magnetic_order_without_4f_moments": "none"}, "notes_on_the_results": {"notes": ["Among the atoms of Cl, Vzz lies along 3 different directions.", "By Löwdin's projections, Cl's p orbital along the axis of Vzz holds 1.81 electrons, and the two across it 1.86 each on average. These counts move charge from anions to cations, so they compare only between sites with like neighbours, and to about 0.03 electron. In our tests an imbalance of under 0.2 electron followed the gradient poorly."]}, "run_times": {"this_property": ["Our DFT code, r²SCAN+rVV10 single point with electric field gradients (10 atoms, 5×5×5 k-mesh): 12 s on 4 vCPUs (AMD EPYC).", "Our DFT code, r²SCAN+rVV10 single point (10 atoms, 5×5×5 k-mesh): 11 s on 4 vCPUs (AMD EPYC).", "Together these used 92 vCPU-seconds."]}}